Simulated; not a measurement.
{"formula": "YbMnF7", "space_group": "P2_1", "property": "orbital make-up of the electronic states", "method": {"name": "r²SCAN+U (U = 1.7 eV on Mn), with Löwdin's projections of the states", "program": "our DFT code", "known_error": "In our tests on eleven compounds of Cr to Ni, VASP's U, which acts on other orbitals than our DFT code's, gave the d states 1 to 9 points more of the valence edge, in one made the lowest empty state another band's, and moved the d states' centre up by up to 0.4 eV and the anion's p down by up to 0.6 in the five where those were compared, while another choice of orbitals often changes a share by 10 to 60% of itself."}, "notes": ["Our DFT code projects the states on free atoms' orbitals, made orthogonal by Löwdin's method, and our own script averages over energy, so counts and shares are approximate.", "A shell's centre is the mean energy of the middle 80% of its filled states, over all its element's atoms, and its marks are the means around their 10% and 90% points. Its count includes its share of the bonds, so a formally empty shell has one too.", "What a shell has below the lowest energy that is counted, as in the 2s bands of N, O and F, is left out, so its count can be short.", "Energies are from the valence-band top, and states are counted down to −12 eV. A shell may have gaps between its marks, so its centre is a mean and needn't be a level. Weight in a distant band can pull a mark far out, and the centre too.", "The U lowers the filled states of the shell that it acts on and raises the empty ones, so these figures depend on its size.", "The shares of the highest filled and the lowest empty state are means over any states that are degenerate with them. Those within 0.3 eV can differ, since a flatter band nearby can outweigh that state.", "The rest of the states lies in shells that aren't named, such as most elements' outer s, or in no orbital, as between the atoms. Most metals' empty p shells aren't projected on, so their neighbours' counts and shares take in part of that weight.", "The d shell of Yb is wide enough to take in part of the neighbours' states, so its weight in the filled states can be too high.", "These states are calculated without spin–orbit coupling, which would split Yb 4f.", "The remaining notes are on the crystal's structure and ground state.", "r²SCAN binds trivalent Yb too weakly, by about 0.6 eV for each Yb atom beyond its usual error, and divalent YbCl₂ by 0.4, in our tests against measurement. It also puts Yb's filled 4f levels too high, which narrows the gap of a compound of divalent Yb or closes it.", "Beside the open 4f shell of trivalent Ce, Eu or Yb, the gap in r²SCAN+U usually opens at the 4f levels, and was 4 to 8 times too narrow in our tests on five oxides.", "With spin–orbit coupling a gap in r²SCAN+U is usually too narrow, so it needn't be nearer the real one than the gap without.", "r²SCAN+U can choose the wrong magnetic order, or give one to a crystal that really has none."], "caution": "The crystal's structure or ground state is in some doubt; see the notes after the results.", "structure": {"cell": {"a": 5.696, "b": 5.347, "c": 7.865, "beta": 103.94}, "sites": [["Yb", "2a", 0.1541, 0, 0.1933], ["Mn", "2a", 0.3167, 0.9856, 0.7244], ["F", "2a", 0.0704, 0.3175, 0.0241], ["F", "2a", 0.1188, 0.2543, 0.708], ["F", "2a", 0.0593, 0.7774, 0.6893], ["F", "2a", 0.2842, 0.9932, 0.4892], ["F", "2a", 0.3617, 0.9676, 0.9572], ["F", "2a", 0.4951, 0.2113, 0.2683], ["F", "2a", 0.4148, 0.6826, 0.2482]], "relaxed_in": "r²SCAN+U (U = 1.7 eV on Mn)", "starting_structure": "a guess, made by putting other elements into another crystal's structure, and relaxing or resizing it with learned potentials"}, "values": {"filled_shells": {"Yb 5d": {"electrons_per_atom": 0.9, "centre_eV": -3.61, "lower_mark_eV": -5.4, "upper_mark_eV": -2.1}, "Yb 4f": {"electrons_per_atom": 13.0, "centre_eV": -1.09, "lower_mark_eV": -2.3, "upper_mark_eV": -0.1}, "Mn 3d": {"electrons_per_atom": 4.5, "centre_eV": -4.55, "lower_mark_eV": -5.8, "upper_mark_eV": -1.4}, "F 2p": {"electrons_per_atom": 5.5, "centre_eV": -2.93, "lower_mark_eV": -5.2, "upper_mark_eV": -1.4}}, "shares_within_0.3_eV_of_the_valence_band_top_percent": {"Yb 4f": 95, "F 2p": 4, "the rest": 1}, "shares_within_0.3_eV_of_the_conduction_band_bottom_percent": {"Yb 4f": 95, "F 2p": 3, "Mn 3d": 1, "the rest": 1}, "shares_of_the_highest_filled_state_percent": {"Yb 4f": 91, "F 2p": 8, "the rest": 1}, "shares_of_the_lowest_empty_state_percent": {"Yb 4f": 97, "F 2p": 2, "Mn 3d": 1, "the rest": 1}, "other_spins_edge_below_the_valence_band_top_eV": 0.91, "other_spins_edge_above_the_conduction_band_bottom_eV": 2.07, "top_and_bottom_have_opposite_spins": false}, "ground_state": {"method": "r²SCAN+U", "program": "our DFT code", "energy_above_hull_meV_per_atom": 0, "magnetic_order": "ferrimagnetic", "kind_of_order_is_decided_in_this_method": false}, "notes_on_the_results": {"notes": ["The remaining notes are on the crystal's structure and ground state.", "The crystal's relaxation moved far from the starting structure.", "The magnetic order is undecided, since the lowest states are too close to rank with confidence.", "The gap depends on the order: in r²SCAN+U and on the same k-points, another state, with opposed spins and no net moment, has a gap that is 0.10 eV wider."]}, "run_times": {"this_property": ["Our DFT code, r²SCAN+U single point with density of states (18 atoms, 100 k-points, 880-point k-mesh for the density of states, spin-polarised): 2.9 min on 16 vCPUs (AMD EPYC)."]}}